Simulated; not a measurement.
{"formula": "La0.375Bi0.625VO4", "space_group": "I4_1/amd", "property": "random alloy", "of": {"alloy": "La1-xBixVO4", "x": 0.625}, "method": {"name": "r²SCAN on a special quasirandom cell of 96 atoms, at 0 K and without the entropy of mixing; the gap is HSE06's without spin–orbit coupling, self-consistent on one k-point, plus what a dense mesh adds in the end members, and with degenerate band edges averaged", "program": "The DFT code, and icet 4.0 for the arrangement", "known_error": "In our tests on 35 oxides of early transition metals to which it gave over 4 eV, HSE06's gap was always wider than the measured one, mostly an edge of absorption, by 1.0 eV on average; in 15 alloys, mostly of tetrahedral semiconductors, its bowing was 0.2 eV off on average."}, "notes": ["In our tests two codes' mixing energies differed by up to 1.3 meV per atom, which here would be 0.03 eV in the interaction parameter.", "The distances are means over each shared site's 8 nearest atoms.", "Coordinates of k are in the reciprocal axes of the conventional cell."], "values": {"band_gap_eV": 4.26, "band_gap_with_spin_orbit_eV": 4.05, "gap_type": "direct", "valence_top_at": "near k = (0, 0, 0.67)", "conduction_bottom_at": "near k = (0, 0, 0.67)", "gaps_to_the_conduction_edge_at_other_points_eV": {"Γ": 4.37, "zone-boundary point k = (0.5, 0, 0.5)": 4.42}, "bowing_at_this_x_eV": 0.76, "bowing_with_spin_orbit_eV": 1.09, "end_members_gaps_in_this_structure_eV": {"LaVO4": 4.58, "BiVO4": 3.75}, "mixing_energy_meV_per_atom": 3.1, "interaction_parameter_eV_per_shared_site": 0.079, "formation_energy_eV_per_atom": -2.552, "density_g_per_cm3": 5.62, "volume_Å3_per_atom": 14.66, "volume_above_vegards_law_percent": 0.1, "mean_nearest_neighbour_distances_Å": {"La–O": 2.5, "Bi–O": 2.46}}, "structure": {"origin_choice": 2, "cell": {"a": 7.368, "c": 6.48}, "sites": [[{"La": 0.375, "Bi": 0.625}, "4a", 0, 0.75, 0.125], ["V", "4b", 0, 0.25, 0.375], ["O", "16h", 0, 0.0707, 0.2069]], "relaxed_in": "r²SCAN", "starting_structure": "one between the relaxed LaVO4 and BiVO4, both begun in the structure of LaVO4, which is a calculated one from the Materials Project"}, "ground_state": {"method": "r²SCAN", "program": "dft", "energy_above_hull_meV_per_atom": 3}, "notes_on_the_results": {"notes": ["The gap with spin–orbit coupling is HSE06's, less the 0.21 eV that the coupling takes from r²SCAN's gap in this cell.", "The bowing is of the gap near k = (0, 0, 0.67), which is 5.59 eV in LaVO4 and 3.75 in BiVO4.", "The structure is the supercell's average, in LaVO4's symmetry, and the atoms lie up to 0.06 Å from its sites. A learned potential took the relaxation's first steps, and DFT finished it.", "The formation energy is relative to rhombohedral Bi, double hcp La, bcc V and O₂ molecules.", "The LaVO₄ on the hull lies 10 meV per atom below a measured form, which is in space group P2_1/c (COD 2300278)."]}, "run_times": {"this_property": ["r²SCAN single point, 3 runs (12 atoms): from 4 s (6×6×6 k-mesh) to 8 s (4×4×4 k-mesh) on 4 vCPUs (AMD EPYC), summing to 17 s.", "r²SCAN relaxation (12 atoms, 45 k-points, 6 steps): 5 s on 4 vCPUs (AMD EPYC).", "r²SCAN single point with band energies, 2 runs (12 atoms, 45 k-points): 5 s (bands at 22 k-points) and 7 s (bands at 60 k-points) on 4 vCPUs (AMD EPYC).", "The learned potential PET-OMat, first guess at the structure, which DFT may not use (12 atoms): 9 s on 4 vCPUs (AMD EPYC).", "r²SCAN single point, 4 runs (12 atoms): from 3 s (4×4×4 k-mesh) to 5 s (6×6×6 k-mesh) on 4 vCPUs (AMD EPYC), summing to 18 s.", "r²SCAN relaxation, 3 runs (12 atoms): from 5 s (32 k-points, 2 steps) to 6 s (45 k-points, 6 steps) on 4 vCPUs (AMD EPYC), summing to 17 s.", "r²SCAN relaxation (96 atoms, 2×2×2 k-mesh, 5 steps): 53 s on 16 vCPUs (AMD EPYC).", "r²SCAN single point with band energies, 5 runs (12 atoms): from 2 s (2×2×2 k-mesh, bands at 3 k-points) to 10 s (4×4×4 k-mesh, bands at 61 k-points) on 4 vCPUs (AMD EPYC), summing to 23 s.", "r²SCAN single point with band energies (96 atoms, 1 k-point, bands at 3 k-points): 24 s on 16 vCPUs (Intel Xeon).", "The learned potential PET-MAD, relaxations of the shaken end members, with the choice of their supercell (96 atoms): 65 s on 4 vCPUs (AMD EPYC).", "HSE06 single point with band energies, 4 runs (12 atoms, bands at 3 k-points): from 9 s (2×2×2 k-mesh) to 18 s (4×4×4 k-mesh) on 16 vCPUs, summing to 52 s.", "icet and the learned potential PET-MAD, search for a special quasirandom structure, and its relaxation to start DFT from (96 atoms): 40 s on 4 vCPUs (AMD EPYC).", "r²SCAN+SOC single point with band energies, 2 runs (12 atoms, 2×2×2 k-mesh, bands at 3 k-points): 5 s each on 4 vCPUs (AMD EPYC).", "r²SCAN+SOC single point with band energies (96 atoms, 1 k-point, bands at 1 k-point): 81 s on 16 vCPUs (Intel Xeon).", "HSE06 single point with unfolded bands (96 atoms, 1 k-point, bands at 3 k-points): 38 min on 16 vCPUs (Intel Xeon).", "Together these used 11 vCPU-hours.", "Its runs, timed or not, include those on its pure end members."]}}